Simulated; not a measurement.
{"formula": "Ba3Au2In9", "space_group": "Immm", "property": "Mössbauer parameters", "of": {"nucleus": "197Au"}, "method": {"name": "r²SCAN", "program": "dft", "known_error": "Those of linear gold(I) were 11 to 38% too small, and those of square-planar gold(III) up to 1.9 mm/s off, most of all where the measured one is near zero."}, "notes": ["Spin–orbit coupling is left out, which can move the gradients at and beside Au and In. In our tests it moved some heavy elements' by next to nothing, and Bi's in Bi₂Se₃ by over half.", "The line was fitted to shifts from −1.47 to +2.45 mm/s, so one outside that range may be further off."], "structure": {"cell": {"a": 4.947, "b": 11.158, "c": 14.301}, "sites": [["Ba", "2a", 0, 0, 0], ["Ba", "4i", 0, 0, 0.3137], ["Au", "4h", 0, 0.218, 0.5], ["In", "2d", 0.5, 0, 0.5], ["In", "8l", 0, 0.2797, 0.133], ["In", "8l", 0, 0.366, 0.3383]], "relaxed_in": "r²SCAN", "starting_structure": "a calculated one from the Alexandria database"}, "values": {"sites": {"Au": {"isomer_shift_mm_per_s": null, "quadrupole_splitting_mm_per_s": -0.85, "Vzz_1e21_V_per_m2": -7.42, "asymmetry": 0.68, "Vzz_axis": "along c"}}}, "ground_state": {"method": "r²SCAN", "program": "dft", "energy_above_hull_meV_per_atom": 84, "magnetic_order": "none"}, "notes_on_the_results": {"notes": ["The parameters are for atoms at rest. Velocities are for the γ ray of 77.3 keV. The splitting has the sign of eQVzz, for the ground level's tabulated quadrupole moment Q of +547 mb (Stone, IAEA, INDC(NDS)-0833, 2021).", "At Au the isomer shift comes out as +2.55 mm/s.", "By Löwdin's projections in the DFT code, Au's d orbitals hold 9.68 electrons, and dxy + dx²−y² − (dxz + dyz)/2 − dz² is +0.03, with z along the axis of Vzz. These counts move charge from anions to cations, so they compare only between sites with like neighbours, and to about 0.03 electron. A positive imbalance makes Vzz more positive, but uneven p orbitals, which aren't counted, often outweigh it.", "The isomer shift is against a source in Pt, from the density at the nucleus by a straight line that is fitted to the measured shifts of 12 sites. It misses those by nearly a fifth of their range, so the shift isn't given as a value."]}, "run_times": {"this_property": ["r²SCAN single point with electric field gradients (14 atoms, 640 k-points): 1.7 min on 4 vCPUs (Intel Xeon).", "r²SCAN single point with electric field gradients on a coarser k-mesh as a check (14 atoms, 288 k-points): 79 s on 4 vCPUs (Intel Xeon).", "r²SCAN single point (14 atoms, 288 k-points): 39 s on 16 vCPUs (Intel Xeon).", "Together these used 22 vCPU-minutes."]}}